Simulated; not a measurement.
{"formula": "ZrPtIn5", "space_group": "P4/mmm", "property": "relaxed structure and formation energy", "method": {"name": "r²SCAN", "program": "dft", "known_error": "On alloys and other crystals with few anions or none in our tests, it missed measured formation enthalpies by 0.05 eV per atom and volumes by 1.5% on average. Its competing phases and elements may have used any of our builds. Put on one zero, their energies agreed within 0.13 meV per atom in nine of ten, but about one magnetic run in fifty ended in another state."}, "notes": ["A learned potential took the relaxation's first steps, and DFT finished it. No distortion of lower symmetry was looked for, except any that an order of spins or orbitals brings, so the crystal may be unstable against one.", "The values with spin–orbit coupling rest on a further run, with no atom moved. All the others leave it out.", "The hull is built from a list of measured and predicted phases of these elements, in the same method. Most of those were relaxed by a learned potential and then loosely by DFT, which in a few left the potential's cell as it was.", "In our tests the cohesive energies of 22 transition metals missed by 0.4 eV per atom on average, and a compound carries its elements' errors in proportion.", "The states at the Fermi level are averaged over about 0.1 eV.", "A label such as In1 counts that element's sites, in the structure's order.", "The formation energy is relative to ω-Zr (lower in r²SCAN than its usual form), fcc Pt and tetragonal In.", "Our list of phases has no other structure of this formula, so none was compared."], "values": {"formation_energy_eV_per_atom": -0.366, "energy_above_hull_meV_per_atom": 85, "cohesive_energy_eV_per_atom": 3.7, "band_gap_eV": 0.0, "states_at_fermi_level_per_eV_per_atom": 0.4, "unenhanced_sommerfeld_coefficient_mJ_per_K2_per_mol_of_atoms": 0.94, "density_g_per_cm3": 9.19, "volume_Å3_per_atom": 22.21, "magnetic_order": "none", "formation_energy_with_spin_orbit_eV_per_atom": -0.362, "band_gap_with_spin_orbit_eV": 0.0, "states_at_fermi_level_with_spin_orbit_per_eV_per_atom": 0.39, "dimensions_of_bonding": 3, "is_polar": false, "nearest_neighbours_Å": {"Pt–In": 2.77, "In–In": 3.04, "Zr–In": 3.12}, "neighbours": {"Zr": "12 In (8 at 3.12 and 4 at 3.28 Å)", "Pt": "8 In at 2.77 Å [cube]", "In1": "8 In at 3.12 Å and 4 Zr at 3.28 Å [cuboctahedron]", "In2": "2 Pt at 2.77 Å, 7 In (1 at 3.04, 2 at 3.12 and 4 at 3.28 Å) and 2 Zr at 3.12 Å"}, "shortest_distances_of_other_pairs_Å": {"Zr–Pt": 3.61}, "lowest_mixture_of_other_formulas": [{"formula": "ZrIn3", "space_group": "I4/mmm", "share_of_atoms": 0.571, "formation_energy_eV_per_atom": -0.335, "structure_is_from": "the Materials Project"}, {"formula": "PtIn2", "space_group": "Fm-3m", "share_of_atoms": 0.429, "formation_energy_eV_per_atom": -0.608, "structure_is_from": "the Materials Project"}], "energy_above_that_mixture_meV_per_atom": 85}, "structure": {"cell": {"a": 4.638, "c": 7.227}, "sites": [["Zr", "1a", 0, 0, 0], ["Pt", "1b", 0, 0, 0.5], ["In", "1c", 0.5, 0.5, 0], ["In", "4i", 0, 0.5, 0.2896]], "relaxed_in": "r²SCAN", "before_relaxation": {"source": "a calculated one from the Alexandria database", "space_group": "P4/mmm", "cell": {"a": 4.676, "c": 7.281}, "sites": [["Zr", "1a", 0, 0, 0], ["Pt", "1b", 0, 0, 0.5], ["In", "1c", 0.5, 0.5, 0], ["In", "4i", 0, 0.5, 0.2892]]}}, "notes_on_the_results": {"notes": ["No lower state came from starting with parallel or opposed spins."]}, "run_times": {"relaxation_and_ground_state": ["The learned potential PET-MAD, first guess at the structure, which DFT may not use (7 atoms): 14 s on 4 vCPUs (AMD EPYC).", "r²SCAN single point, 10 runs: from 4 s (7 atoms, 192 k-points, light settings) to 18 s (14 atoms, 96 k-points, spin-polarised, light settings) on 4 vCPUs (AMD EPYC), summing to 1.8 min.", "r²SCAN relaxation (7 atoms, 256 k-points, 4 steps): 17 s on 4 vCPUs (AMD EPYC).", "r²SCAN relaxation (7 atoms, 576 k-points, 4 steps): 7 s on 16 vCPUs (AMD EPYC).", "r²SCAN single point with band energies (7 atoms, 294 k-points, bands at 157 k-points): 9 s on 4 vCPUs (AMD EPYC).", "r²SCAN single point with density of states (7 atoms, 128 k-points, 1,024-point k-mesh for the density of states): 10 s on 4 vCPUs (AMD EPYC).", "r²SCAN+SOC single point with density of states (7 atoms, 128 k-points, 1,024-point k-mesh for the density of states): 11 s on 16 vCPUs (AMD EPYC).", "Together these used 15 vCPU-minutes."]}}